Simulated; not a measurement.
{"formula": "YIn3Se4", "space_group": "R-3m", "property": "phonon spectrum", "method": {"name": "harmonic phonons by finite displacements in r²SCAN+rVV10", "program": "The DFT code for the forces and phonopy 4.13 for the interpolation, with our own scripts for the force constants and sums", "known_error": "In our tests of r²SCAN on insulators without moments, the highest optical frequency at Γ, without any longitudinal shift, was typically 1.3% from the measured one (91 crystals) and the entropy at 298 K 1.2% (62), with nine in ten within about 6 and 4%, but one soft polar mode was 30% too low."}, "notes": ["The force constants are from frozen waves at 4 distinct wavevectors, on a superlattice that is at least 8 Å across. The softest waves were calculated again with more k-points.", "The band gap in r²SCAN+rVV10 is too small for Born charges, so the LO–TO splitting is left out near Γ, and the top of each band of modes may be too low. So may the highest frequency, and any gap between the bands may be too wide or not be real.", "On a superlattice under 10 Å across the displacements may be off by 5% or more, since it has few of the long waves on which they rest.", "The sums over the modes are given whether or not the crystal survives to each temperature, and leave out anharmonicity and thermal expansion.", "An instability between the calculated wavevectors could be missed, as could a weak one to a uniform strain.", "The Debye temperature is that of a Debye spectrum with the same mean frequency, and can lie far from the usual one, which rests on the sound waves.", "The dispersion's lines are in the reciprocal axes of the conventional cell, and run from Γ up to the wave that doubles the primitive cell. A point with * is interpolated, which is least sure for the lowest branches, and can make a real mode imaginary. On a superlattice under 10 Å across, a low mode with * can be off by half or more, as one was in our test of HfVGe. Without the LO–TO splitting, its longitudinal modes may be too low at ζ = 0, and any interpolated point is less sure.", "Wavevectors q are in the reciprocal axes of the conventional cell."], "caution": "Some of these results are doubtful; see the notes after them.", "values": {"has_imaginary_modes": false, "highest_frequency_cm-1": 227, "optical_frequencies_at_gamma_cm-1": [38, 38, 38, 38, 47, 47, 54, 62, 89, 96, 96, 124, 124, 127, 127, 151, 153, 153, 165, 177, 219], "frequencies_at_zone_boundary_cm-1": {"q = (0, 0, 3/2)": [22, 22, 22, 22, 35, 36, 46, 46, 46, 46, 94, 97, 97, 105, 121, 121, 128, 128, 148, 153, 153, 165, 190, 227], "q = (0, 1/2, 1)": [35, 42, 43, 46, 54, 63, 65, 68, 80, 84, 90, 91, 112, 122, 126, 129, 136, 150, 153, 153, 156, 162, 164, 200], "q = (1/2, 0, 1/2)": [37, 40, 44, 45, 57, 59, 67, 68, 80, 83, 94, 95, 112, 118, 123, 126, 138, 150, 152, 153, 160, 163, 163, 200]}, "dispersion_cm-1": {"(ζ, 0, 0)": {"ζ = 0": [0, 0, 0, 38, 38, 38, 38, 47, 47, 54, 62, 89, 96, 96, 124, 124, 127, 127, 151, 153, 153, 165, 177, 219], "ζ = 3/8*": [38, 39, 43, 45, 51, 57, 61, 67, 78, 82, 95, 100, 112, 121, 122, 131, 135, 145, 151, 154, 155, 156, 168, 194], "ζ = 3/4*": [19, 35, 41, 42, 49, 55, 63, 69, 70, 78, 90, 98, 105, 119, 123, 129, 135, 140, 145, 151, 155, 161, 175, 198], "ζ = 9/8*": [18, 28, 30, 36, 44, 46, 51, 52, 55, 63, 85, 95, 98, 108, 123, 126, 126, 132, 148, 154, 156, 164, 179, 218], "ζ = 3/2": [35, 42, 43, 46, 54, 63, 65, 68, 80, 84, 90, 91, 112, 122, 126, 129, 136, 150, 153, 153, 156, 162, 164, 200]}, "(ζ, ζ, 0)": {"ζ = 0": [0, 0, 0, 38, 38, 38, 38, 47, 47, 54, 62, 89, 96, 96, 124, 124, 127, 127, 151, 153, 153, 165, 177, 219], "ζ = 1/6*": [25, 34, 44, 45, 57, 57, 61, 62, 75, 83, 90, 106, 110, 113, 120, 130, 140, 140, 144, 148, 151, 160, 178, 185], "ζ = 1/4*": [33, 40, 43, 52, 53, 60, 60, 78, 84, 101, 101, 112, 113, 116, 122, 123, 138, 141, 149, 150, 152, 163, 173, 184], "ζ = 1/3*": [28, 28, 45, 58, 59, 59, 59, 78, 100, 101, 109, 109, 112, 114, 130, 130, 137, 138, 142, 153, 153, 162, 177, 178], "ζ = 1/2": [35, 42, 43, 46, 54, 63, 65, 68, 80, 84, 90, 91, 112, 122, 126, 129, 136, 150, 153, 153, 156, 162, 164, 200]}, "(0, 0, ζ)": {"ζ = 0": [0, 0, 0, 38, 38, 38, 38, 47, 47, 54, 62, 89, 96, 96, 124, 124, 127, 127, 151, 153, 153, 165, 177, 219], "ζ = 3/8*": [6, 6, 11, 35, 35, 41, 41, 47, 47, 52, 68, 92, 97, 97, 123, 123, 127, 127, 150, 153, 153, 164, 179, 221], "ζ = 3/4*": [11, 11, 21, 31, 31, 43, 43, 47, 47, 47, 82, 97, 97, 97, 122, 122, 128, 128, 149, 153, 153, 164, 184, 224], "ζ = 9/8*": [17, 17, 27, 27, 29, 42, 45, 45, 46, 46, 91, 97, 97, 103, 122, 122, 128, 128, 148, 153, 153, 164, 188, 227], "ζ = 3/2": [22, 22, 22, 22, 35, 36, 46, 46, 46, 46, 94, 97, 97, 105, 121, 121, 128, 128, 148, 153, 153, 165, 190, 227]}}, "density_of_states": {"bin_width_cm-1": 20, "percent_of_modes": [1, 8, 18, 11, 9, 11, 13, 17, 7, 4, 1, 0]}, "mean_frequency_cm-1": 103, "mean_frequency_by_element_cm-1": {"Y": 143, "In": 70, "Se": 119}, "debye_temperature_of_the_mean_frequency_K": 198, "widest_gap_cm-1": 0, "zero_point_energy_meV_per_atom": 19.2, "vibrational_free_energy_meV_per_atom": {"50 K": 18, "100 K": 10, "200 K": -21, "298 K": -63, "600 K": -236, "1000 K": -526}, "vibrational_entropy_J_per_K_mol_atoms": {"50 K": 9.0, "100 K": 20.8, "200 K": 36.3, "298 K": 45.9, "600 K": 63.1, "1000 K": 75.8}, "isochoric_heat_capacity_J_per_K_mol_atoms": {"50 K": 13.1, "100 K": 20.4, "200 K": 23.6, "298 K": 24.3, "600 K": 24.8, "1000 K": 24.9}, "isochoric_specific_heat_at_298_K_J_per_g_K": 0.26, "mean_on_site_force_constant_N_per_m": {"Y": 120, "In": 43, "Se": 72}, "rms_displacement_along_one_axis_at_298_K_Å": {"Y": 0.098, "In": 0.162, "Se": 0.121}, "rms_displacement_along_one_axis_at_0_K_Å": {"Y": 0.041, "In": 0.052, "Se": 0.047}, "rms_displacement_by_axis_at_298_K_Å": {"Y": {"c": 0.123, "perpendicular to c": 0.083}, "In": {"c": 0.191, "perpendicular to c": 0.146}, "Se": {"c": 0.143, "perpendicular to c": 0.108}}}, "structure": {"cell": {"a": 4.064, "c": 45.291}, "sites": [["Y", "3a", 0, 0, 0], ["In", "3b", 0, 0, 0.5], ["In", "6c", 0, 0, 0.2483], ["Se", "6c", 0, 0, 0.1329], ["Se", "6c", 0, 0, 0.3694]], "relaxed_in": "r²SCAN+rVV10", "starting_structure": "a calculated one from the Alexandria database"}, "ground_state": {"method": "r²SCAN+rVV10", "program": "dft", "energy_above_hull_meV_per_atom": 69, "magnetic_order": "none"}, "notes_on_the_results": {"notes": ["With so small a gap the electrons are smeared by 0.15 eV, as a metal's are, which can put some of them across it.", "The zone's boundary is listed only where a wave doubles the cell. The softest mode there has 42% of its kinetic energy on Se, 33% on In and 24% on Y, and moves the atoms mostly perpendicular to c.", "The spectrum has no gap wider than 6 cm⁻¹.", "The remaining notes are on the crystal's structure and ground state.", "In r²SCAN+rVV10, a gap as narrow as this crystal's is often half the real one, or less."]}, "run_times": {"this_property": ["r²SCAN+rVV10 single point (8 atoms, 512 k-points): 18 s on 4 vCPUs (AMD EPYC).", "r²SCAN+rVV10 single point, 37 runs: from 13 s (8 atoms, 1,024 k-points) to 2.6 min (16 atoms, 512 k-points) on 16 vCPUs, summing to 33 min.", "phonopy, phonon spectrum and thermal properties from given force constants (8 atoms): 2 s on 4 vCPUs (Intel Xeon).", "phonopy, phonon density of states from given force constants (8 atoms): 2 s on 4 vCPUs (Intel Xeon).", "phonopy, phonon dispersion from given force constants (8 atoms): 1 s on 4 vCPUs (Intel Xeon).", "Together these used 8.9 vCPU-hours."]}}